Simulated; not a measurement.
{"formula": "Pd3Pt2Ag", "space_group": "P4/mmm", "property": "surface energy and work function", "of": {"face": "(1 0 1)", "termination": "Pd (out of PdPt), with Pt (out of PdPt) at 0.91 Å and PdAg at 1.82 Å beneath it as cut"}, "method": {"name": "r²SCAN on a slab", "program": "dft", "known_error": "In our r²SCAN tests on four faces of Fe and Ni, work functions were 0.25 to 1.0 eV too low, and Fe's mean surface energy matched measurement; other magnets' are untested."}, "notes": ["The slab was started in the crystal's magnetic order, and no other was tried at the face.", "The surface stress is rough: in our test on one face of a metal, it went from 0.8 to 1.9 N/m with the mesh and the thickness.", "The moments are sizes, for each element's outermost atoms, however deep those lie. Each is within a sphere whose radius is about 0.4 of its atom's shortest bond, so a change in that bond at the face changes the value by that alone.", "The cut isn't flat, but goes round some atoms.", "The slab is bare and stoichiometric. A learned potential (PET-OMat) chose its cut and starting positions, from which r²SCAN relaxed it. A reconstruction may have been missed, and no other thickness was tried.", "The values leave out spin–orbit coupling."], "caution": "The crystal's structure or ground state is in some doubt; see the notes after the results.", "values": {"surface_energy_J_per_m2": 1.67, "work_function_eV": 4.97, "tensile_surface_stress_averaged_over_directions_N_per_m": 1.9, "outer_atoms_move_out_from_slab_middle_A": {"Pd": -0.18}, "moment_within_spheres_of_topmost_atoms_μB": {"Pd": 0.09}, "their_moment_within_spheres_in_the_crystal_μB": {"Pd": 0.15}}, "structure": {"cell": {"a": 2.774, "c": 11.987}, "sites": [["Pd", "1a", 0, 0, 0], ["Pd", "2g", 0, 0, 0.3276], ["Pt", "2h", 0.5, 0.5, 0.1632], ["Ag", "1d", 0.5, 0.5, 0.5]], "relaxed_in": "r²SCAN", "starting_structure": "a calculated one from the Alexandria database", "slab": {"atoms": 24, "thickness_A": 10.8, "surface_cell": {"a": 2.77, "b": 12.3, "gamma": 90.0}}}, "ground_state": {"method": "r²SCAN", "program": "dft", "energy_above_hull_meV_per_atom": 20, "magnetic_order": "ferromagnetic", "kind_of_order_is_decided_in_this_method": false}, "notes_on_the_results": {"notes": ["The cut breaks 23.4 Pd–Pt (2.77 to 2.78 Å), 11.7 Pd–Ag (2.85 Å), 8.8 Pd–Pd (2.77 Å), 5.9 Pt–Pt (2.77 Å) and 2.9 Ag–Ag (2.77 Å) bonds per nm², for the two new faces together.", "Another cut of this face gives 1.67 J/m².", "The remaining notes are on the crystal's structure and ground state.", "The magnetic order is undecided, since the lowest states are too close to rank with confidence. DFT often gives a metal weak moments that the real one lacks, so this one's may not be real.", "Spin–orbit coupling takes the ground state's largest spin moment from 0.42 to 0.13 μB."]}, "run_times": {"this_property": ["The learned potential PET-OMat, first guess at the structure, which DFT may not use (6 atoms): 9 s on 4 vCPUs (AMD EPYC).", "The learned potential PET-OMat, screening and relaxations of candidate slabs, 3 runs (at most 96 atoms): from 32 s (1 face) to 2.4 min (14 faces) on 16 vCPUs (AMD EPYC), summing to 3.7 min.", "r²SCAN relaxation in a fixed cell, 11 runs (spin-polarised, cell with vacuum): from 13 s (6 atoms, 169 k-points, 3 steps) to 8.7 min (48 atoms, 26 k-points, 5 steps) on 16 vCPUs, summing to 27 min.", "r²SCAN single point, 2 runs (6 atoms, 400 k-points, spin-polarised, cell with vacuum): 70 s to 1.7 min each on 4 vCPUs (Intel Xeon).", "r²SCAN single point, 10 runs: from 16 s (12 atoms, 1,440 k-points) to 6.0 min (48 atoms, 60 k-points, spin-polarised, cell with vacuum) on 16 vCPUs, summing to 20 min.", "Together these used 14 vCPU-hours.", "These runs were for 6 cuts of its faces together."]}}